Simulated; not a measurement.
{"series": "β-Hydride elimination from X in ZnClX, in the gas", "what_changes": "the ligand X", "about": "These values are gathered from the members' own records, and the series may have further members that aren't given here. A pair of members is compared in the methods that have both. The methods disagree on it if two put it in opposite orders, each by more than any stated margin, and it's otherwise too close to tell if one is within that margin. Signs are counted likewise. A percentage is null where the mean size is within the margin. Agreement between methods doesn't show that they're right.", "quantities": [{"quantity": "the reaction's enthalpy at 298 K, in kJ/mol", "methods_and_checks": ["Single points, in Gaussian bases, on PBE0-D3(BJ) structures, with shared vibrational and spin–orbit terms. CCSD(T) is in a triple-zeta basis, with MP2's correction to quadruple zeta. A member may never have been made. The check that follows covers only the members that are marked as within it. On 16 measured enthalpies of reductive elimination (of H2, CH4, SiH4 or a halogen, mostly from groups 13 and 14), ωB97M-V is off by a mean of 11 kJ/mol (3.7%), and passes the marks that were set beforehand."], "members": [{"member": "ZnEtCl (X = Et)", "ωB97M-V": 104.2, "PBE0-D3(BJ)": 120.8, "r²SCAN-D4": 112.8, "ωB97M(2)": 109.6, "CCSD(T)": 113.3}, {"member": "Zn(nPr)Cl (X = nPr, propyl)", "ωB97M-V": 95.4, "PBE0-D3(BJ)": 109.5, "r²SCAN-D4": 101.5, "ωB97M(2)": 101.7, "CCSD(T)": 107.8}, {"member": "Zn(iPr)Cl (X = iPr, isopropyl)", "ωB97M-V": 83.9, "PBE0-D3(BJ)": 98.6, "r²SCAN-D4": 91.0, "ωB97M(2)": 90.8, "CCSD(T)": 96.7}, {"member": "Zn(nBu)Cl (X = nBu, butyl)", "ωB97M-V": 97.9, "PBE0-D3(BJ)": 112.0, "r²SCAN-D4": 104.0, "ωB97M(2)": 104.5, "CCSD(T)": 110.9}, {"member": "Zn(iBu)Cl (X = iBu, isobutyl)", "ωB97M-V": 91.3, "PBE0-D3(BJ)": 103.0, "r²SCAN-D4": 95.5, "ωB97M(2)": 98.8, "CCSD(T)": 106.8}, {"member": "Zn(tBu)Cl (X = tBu, tert-butyl)", "ωB97M-V": 71.3, "PBE0-D3(BJ)": 84.1, "r²SCAN-D4": 77.3, "ωB97M(2)": 79.8, "CCSD(T)": 87.7}, {"member": "Zn(vinyl)Cl (X = vinyl, vinyl)", "ωB97M-V": 158.5, "PBE0-D3(BJ)": 180.0, "r²SCAN-D4": 171.3, "ωB97M(2)": 158.4, "CCSD(T)": 163.2}, {"member": "ZnCl(NHMe) (X = NHMe, methylamido)", "ωB97M-V": 99.9, "PBE0-D3(BJ)": 114.8, "r²SCAN-D4": 108.6, "ωB97M(2)": 106.0, "CCSD(T)": 107.3}, {"member": "ZnCl(NHEt) (X = NHEt, ethylamido)", "ωB97M-V": 85.8, "PBE0-D3(BJ)": 98.1, "r²SCAN-D4": 92.0, "ωB97M(2)": 93.1, "CCSD(T)": 98.3}, {"member": "ZnCl(NHiPr) (X = NHiPr, isopropylamido)", "ωB97M-V": 78.4, "PBE0-D3(BJ)": 88.7, "r²SCAN-D4": 83.1, "ωB97M(2)": 87.0, "CCSD(T)": 94.5}, {"member": "ZnCl(NMe2) (X = NMe2, dimethylamido)", "ωB97M-V": 83.4, "PBE0-D3(BJ)": 96.7, "r²SCAN-D4": 90.0, "ωB97M(2)": 91.0, "CCSD(T)": 94.5}, {"member": "ZnCl(NEtMe) (X = NEtMe, ethylmethylamido)", "ωB97M-V": 71.9, "PBE0-D3(BJ)": 82.9, "r²SCAN-D4": 76.8, "ωB97M(2)": 80.2, "CCSD(T)": 87.4}, {"member": "ZnCl(NEt2) (X = NEt2, diethylamido)", "ωB97M-V": 79.2, "PBE0-D3(BJ)": 90.5, "r²SCAN-D4": 85.6, "ωB97M(2)": 87.5, "CCSD(T)": 96.3}, {"member": "ZnCl(NiPr2) (X = NiPr2, diisopropylamido)", "ωB97M-V": 78.4, "PBE0-D3(BJ)": 87.7, "r²SCAN-D4": 82.6, "ωB97M(2)": 88.7, "CCSD(T)": 101.1}, {"member": "ZnCl(OMe) (X = OMe, methoxo)", "ωB97M-V": 94.9, "PBE0-D3(BJ)": 107.1, "r²SCAN-D4": 105.1, "ωB97M(2)": 99.6, "CCSD(T)": 103.4}, {"member": "ZnCl(OEt) (X = OEt, ethoxo)", "ωB97M-V": 75.1, "PBE0-D3(BJ)": 84.9, "r²SCAN-D4": 82.5, "ωB97M(2)": 81.5, "CCSD(T)": 89.1}, {"member": "ZnCl(OiPr) (X = OiPr, isopropoxo)", "ωB97M-V": 64.1, "PBE0-D3(BJ)": 72.1, "r²SCAN-D4": 69.8, "ωB97M(2)": 72.5, "CCSD(T)": 82.5}, {"member": "ZnCl(O2CH) (X = O2CH, formato)", "ωB97M-V": 49.3, "PBE0-D3(BJ)": 51.3, "r²SCAN-D4": 45.5, "ωB97M(2)": 49.3, "CCSD(T)": 63.1}], "agreement": {"margin": 4.0, "all methods": {"on_each_member's_sign": {"agree": 18, "disagree": 0}, "on_each_pair's_order": {"agree": 118, "disagree": 2, "too_close_to_tell": 33}}, "PBE0-D3(BJ) against ωB97M-V": {"on_each_member's_sign": {"agree": 18, "disagree": 0}, "on_each_pair's_order": {"agree": 136, "disagree": 0, "too_close_to_tell": 17}, "mean_difference": 12.2, "mean_absolute_difference_as_percent_of_the_mean_size": 14.1, "mean_absolute_difference_in_changes_between_members_as_percent_of_their_mean_size": 18.8}, "r²SCAN-D4 against ωB97M-V": {"on_each_member's_sign": {"agree": 18, "disagree": 0}, "on_each_pair's_order": {"agree": 134, "disagree": 0, "too_close_to_tell": 19}, "mean_difference": 6.23, "mean_absolute_difference_as_percent_of_the_mean_size": 7.7, "mean_absolute_difference_in_changes_between_members_as_percent_of_their_mean_size": 14.6}, "ωB97M(2) against ωB97M-V": {"on_each_member's_sign": {"agree": 18, "disagree": 0}, "on_each_pair's_order": {"agree": 129, "disagree": 0, "too_close_to_tell": 24}, "mean_difference": 6.51, "mean_absolute_difference_as_percent_of_the_mean_size": 7.5, "mean_absolute_difference_in_changes_between_members_as_percent_of_their_mean_size": 12.3}, "CCSD(T) against ωB97M-V": {"on_each_member's_sign": {"agree": 18, "disagree": 0}, "on_each_pair's_order": {"agree": 122, "disagree": 2, "too_close_to_tell": 29}, "mean_difference": 13.4, "mean_absolute_difference_as_percent_of_the_mean_size": 15.4, "mean_absolute_difference_in_changes_between_members_as_percent_of_their_mean_size": 21.4}}}, {"quantity": "the saddle point's enthalpy over the separate reactants at 298 K, in kJ/mol", "methods_and_checks": ["Single points, in Gaussian bases, on PBE0-D3(BJ) structures, with shared vibrational and spin–orbit terms. CCSD(T) is in a triple-zeta basis, with MP2's correction to quadruple zeta. A member may never have been made. The check that follows covers only the members that are marked as within it. A check on 9 measured activation energies (of β-hydride elimination from alkyls of B, Al and Ga, and of the decay of SiH4, Si2H6 and GeH4) missed its marks, as only 5 gave a saddle in PBE0. With ωB97M-V added for such saddles, 9 of the same cases give one, and ωB97M-V is off by a mean of 10 kJ/mol (6.3%), and most on Si2H6, whose saddle lies under its products. Its changes between like molecules are 83% off, and too few are clear for a verdict."], "members": [{"member": "ZnEtCl (X = Et)", "ωB97M-V": 217.0, "PBE0-D3(BJ)": 214.8, "r²SCAN-D4": 204.0, "ωB97M(2)": 219.6, "CCSD(T)": 216.0}, {"member": "Zn(nPr)Cl (X = nPr, propyl)", "ωB97M-V": 204.7, "PBE0-D3(BJ)": 202.2, "r²SCAN-D4": 191.3, "ωB97M(2)": 207.0, "CCSD(T)": 204.0}, {"member": "Zn(iPr)Cl (X = iPr, isopropyl)", "ωB97M-V": 216.7, "PBE0-D3(BJ)": 213.3, "r²SCAN-D4": 203.8, "ωB97M(2)": 219.6, "CCSD(T)": 215.6}, {"member": "Zn(nBu)Cl (X = nBu, butyl)", "ωB97M-V": 200.4, "PBE0-D3(BJ)": 198.5, "r²SCAN-D4": 187.7, "ωB97M(2)": 202.2, "CCSD(T)": 197.9}, {"member": "Zn(iBu)Cl (X = iBu, isobutyl)", "ωB97M-V": 195.7, "PBE0-D3(BJ)": 193.1, "r²SCAN-D4": 181.8, "ωB97M(2)": 197.8, "CCSD(T)": 195.3}, {"member": "Zn(tBu)Cl (X = tBu, tert-butyl)", "ωB97M-V": 220.3, "PBE0-D3(BJ)": 215.2, "r²SCAN-D4": 207.2, "ωB97M(2)": 223.7, "CCSD(T)": 219.5}, {"member": "Zn(vinyl)Cl (X = vinyl, vinyl)", "ωB97M-V": 255.6, "PBE0-D3(BJ)": 258.4, "r²SCAN-D4": 244.3, "ωB97M(2)": 257.8, "CCSD(T)": 256.6}, {"member": "ZnCl(NHMe) (X = NHMe, methylamido)", "ωB97M-V": 183.9, "PBE0-D3(BJ)": 181.2, "r²SCAN-D4": 170.6, "ωB97M(2)": 186.9, "CCSD(T)": 179.6}, {"member": "ZnCl(NHEt) (X = NHEt, ethylamido)", "ωB97M-V": 171.5, "PBE0-D3(BJ)": 167.9, "r²SCAN-D4": 158.3, "ωB97M(2)": 174.8, "CCSD(T)": 168.8}, {"member": "ZnCl(NHiPr) (X = NHiPr, isopropylamido)", "ωB97M-V": 161.8, "PBE0-D3(BJ)": 158.8, "r²SCAN-D4": 149.1, "ωB97M(2)": 164.6, "CCSD(T)": 159.1}, {"member": "ZnCl(NMe2) (X = NMe2, dimethylamido)", "ωB97M-V": 181.7, "PBE0-D3(BJ)": 178.4, "r²SCAN-D4": 168.0, "ωB97M(2)": 184.7, "CCSD(T)": 176.4}, {"member": "ZnCl(NEtMe) (X = NEtMe, ethylmethylamido)", "ωB97M-V": 173.2, "PBE0-D3(BJ)": 170.3, "r²SCAN-D4": 160.4, "ωB97M(2)": 175.7, "CCSD(T)": 168.3}, {"member": "ZnCl(NEt2) (X = NEt2, diethylamido)", "ωB97M-V": 176.6, "PBE0-D3(BJ)": 174.1, "r²SCAN-D4": 165.2, "ωB97M(2)": 178.9, "CCSD(T)": 172.3}, {"member": "ZnCl(NiPr2) (X = NiPr2, diisopropylamido)", "ωB97M-V": 165.7, "PBE0-D3(BJ)": 163.3, "r²SCAN-D4": 153.6, "ωB97M(2)": 168.7, "CCSD(T)": 163.0}, {"member": "ZnCl(OMe) (X = OMe, methoxo)", "ωB97M-V": 155.0, "PBE0-D3(BJ)": 152.9, "r²SCAN-D4": 144.0, "ωB97M(2)": 159.1, "CCSD(T)": 153.7}, {"member": "ZnCl(OEt) (X = OEt, ethoxo)", "ωB97M-V": 140.7, "PBE0-D3(BJ)": 138.1, "r²SCAN-D4": 129.9, "ωB97M(2)": 144.7, "CCSD(T)": 140.0}, {"member": "ZnCl(OiPr) (X = OiPr, isopropoxo)", "ωB97M-V": 131.0, "PBE0-D3(BJ)": 128.5, "r²SCAN-D4": 120.3, "ωB97M(2)": 135.2, "CCSD(T)": 130.6}, {"member": "ZnCl(O2CH) (X = O2CH, formato)", "ωB97M-V": 149.5, "PBE0-D3(BJ)": 138.5, "r²SCAN-D4": 129.2, "ωB97M(2)": 151.7, "CCSD(T)": 155.4}], "agreement": {"margin": 4.0, "all methods": {"on_each_member's_sign": {"agree": 18, "disagree": 0}, "on_each_pair's_order": {"agree": 139, "disagree": 0, "too_close_to_tell": 14}}, "PBE0-D3(BJ) against ωB97M-V": {"on_each_member's_sign": {"agree": 18, "disagree": 0}, "on_each_pair's_order": {"agree": 144, "disagree": 0, "too_close_to_tell": 9}, "mean_difference": -2.97, "mean_absolute_difference_as_percent_of_the_mean_size": 1.8, "mean_absolute_difference_in_changes_between_members_as_percent_of_their_mean_size": 5.8}, "r²SCAN-D4 against ωB97M-V": {"on_each_member's_sign": {"agree": 18, "disagree": 0}, "on_each_pair's_order": {"agree": 143, "disagree": 0, "too_close_to_tell": 10}, "mean_difference": -12.9, "mean_absolute_difference_as_percent_of_the_mean_size": 7.0, "mean_absolute_difference_in_changes_between_members_as_percent_of_their_mean_size": 5.2}, "ωB97M(2) against ωB97M-V": {"on_each_member's_sign": {"agree": 18, "disagree": 0}, "on_each_pair's_order": {"agree": 146, "disagree": 0, "too_close_to_tell": 7}, "mean_difference": 2.87, "mean_absolute_difference_as_percent_of_the_mean_size": 1.6, "mean_absolute_difference_in_changes_between_members_as_percent_of_their_mean_size": 2.2}, "CCSD(T) against ωB97M-V": {"on_each_member's_sign": {"agree": 18, "disagree": 0}, "on_each_pair's_order": {"agree": 142, "disagree": 0, "too_close_to_tell": 11}, "mean_difference": -1.61, "mean_absolute_difference_as_percent_of_the_mean_size": 1.3, "mean_absolute_difference_in_changes_between_members_as_percent_of_their_mean_size": 7.4}}}]}